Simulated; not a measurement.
{"formula": "NbMo2Te6", "space_group": "C2/m", "property": "plasma frequency and Fermi velocity", "method": {"name": "r²SCAN+rVV10", "program": "The DFT code and BoltzTraP2 26.3.1", "known_error": "In our tests on 28 metals, its plasma frequencies missed the measured ones by 13% in the median and were mostly too high, most of all in the magnets Fe and FeSn, at 1.7 and 2.6 times the measured."}, "notes": ["The sums over the Fermi surface are at 300 K, without spin–orbit coupling, averaged over magnetic domains. The plasma frequency is Drude's, unscreened. All electrons are taken to have one mean free path λ, which isn't calculated. Correlations that make electrons heavier are left out.", "These are the figures of the magnetic order that is given, and can change much with that order."], "caution": "Some of these results are doubtful; see the notes after them.", "values": {"plasma_frequency_eV": 0.51, "rms_fermi_velocity_1e5_m_per_s": 2.5, "resistivity_times_mean_free_path_1e-16_ohm_m2": 497, "lowest_plasma_frequency_eV": 0.18, "highest_plasma_frequency_eV": 0.66, "resistivity_times_mean_free_path_along_best_axis_1e-16_ohm_m2": 311, "resistivity_times_mean_free_path_along_worst_axis_1e-16_ohm_m2": null}, "structure": {"cell": {"a": 17.662, "b": 3.584, "c": 8.265, "beta": 113.94}, "sites": [["Nb", "2a", 0, 0, 0], ["Mo", "4i", 0.3198, 0, 0.6378], ["Te", "4i", 0.1623, 0, 0.5934], ["Te", "4i", 0.1704, 0, 0.0952], ["Te", "4i", 0.4956, 0, 0.7402]], "relaxed_in": "r²SCAN+rVV10", "starting_structure": "a calculated one from the Alexandria database"}, "ground_state": {"method": "r²SCAN+rVV10", "program": "dft", "energy_above_hull_meV_per_atom": 91, "magnetic_order": "antiferromagnetic"}, "notes_on_the_results": {"notes": ["The plasma frequency is 0.66 eV at 27° from [101], 0.57 along b and 0.18 at 16° from [10−1], with a root mean square of 0.51. On their own k-mesh, these sums have 0.043 states per eV and atom at the Fermi level.", "The resistivity times λ is 311 × 10⁻¹⁶ Ω m² at 26° from [101], 399 along b and 3200 at 17° from [10−1], with a harmonic mean of 497. A product of over 999 isn't given as a value, since it is only rough, and the k-mesh's noise can make it far too low.", "These figures aren't quite converged: between the two densest k-meshes that were used, the lowest, the middle and the highest plasma frequency differ by 0.00, 0.02 and 0.03 eV, and their root mean square by 4%.", "A plasma frequency under 0.2 eV may be mostly the k-mesh's noise.", "A check of the slopes at some points suggests that the interpolation makes the plasma frequency about 6% too low.", "In this method it has few carriers, whose number rests on a slight overlap of the bands, so these figures are only rough.", "The remaining notes are on the crystal's structure and ground state.", "Only some starts reach its moments, and DFT often gives such a metal moments that the real one lacks, so this one's may not be real.", "The ground state's bands, in r²SCAN+rVV10, touch or overlap only slightly, and that functional can close a real gap."]}, "run_times": {"this_property": ["r²SCAN+rVV10 single point with band energies, 47 runs (18 atoms, 240 k-points, spin-polarised): from 77 s (bands at 322 k-points) to 10 min (bands at 543 k-points) on 16 vCPUs, summing to 2.8 h.", "BoltzTraP2, band interpolation and Boltzmann transport, 4 runs (18 atoms, 12 bands): from 3 s (88 irreducible k-points) to 17 s (1,756 irreducible k-points) on 4 vCPUs (AMD EPYC), summing to 28 s.", "BoltzTraP2, band interpolation and Boltzmann transport, 2 runs (18 atoms, 12 bands): 54 s (4,916 irreducible k-points) and 9.4 min (13,574 irreducible k-points) on 32 vCPUs.", "Together these used 50 vCPU-hours."]}}